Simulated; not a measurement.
{"material": "amorphous Si₅₄C₃₈H₈ at 2.327 g/cm³", "family": "covalent amorphous films", "design": {"base": "Si", "second": "H", "second_percent": 8, "third": "C", "third_percent": 38, "fourth": null, "fourth_percent": 0, "packing": 94}, "nominal_atomic_percent": {"C": 38.0, "H": 8.0, "Si": 54.0}, "method": "One cell of this glass, which learned potentials quenched from the melt and DFT then relaxed. One cell's values scatter about the glass's. Springs hindered gas molecules from forming while it was hot, and where there is Si they also hinder any O from bonding to C or H. The density is an input. So fast a quench leaves far more dangling bonds than a real film has, and the composition may really crystallise or unmix. VASP then calculated the cells in r²SCAN+rVV10 at one k-point, without spin. A cell counts as relaxed if no force is over 0.15 eV/Å. A learned potential proposes how the ions follow a strain or a field, and directions in which it slides are pinned. That can leave one cell's modulus a fifth too high. The moduli are Voigt's averages, an upper bound. Neighbours are counted within 0.4 Å of the sum of their covalent radii but not across four-membered rings, and their means are over the atoms other than hydrogen. The mean bond length averages each kind of bond's median, and leaves out bonds to hydrogen. The formation energy is from the elements' crystals and molecules, whose runs had their own cutoff and k-meshes, with no correction. The electrons' responses are plain r²SCAN's. The spectrum is of independent electrons on a finer mesh, with the empty bands raised by HSE06's shift. The index is at 633 nm, from ε∞ in a finite field, with that spectrum's dispersion. A defect's absorption can pull a cell's index below √ε∞.", "check_against_measurements": {"summary": "Against measurements on deposited films, at their measured densities, this method's mean error, and its root-mean-square error in a change, were: Young's modulus 15% high and 31% (9 cases, and 4 with no value); index 31% high and 76% (10 cases, and 7 with no value); dielectric constant κ 4% low and 23% (13 cases, and 1 with no value). Over amorphous materials of all sorts, they were 1% high and 2% for 50 bond lengths, and 1% high and 13% for 53 coordination numbers. The index did no better than predicting no change. No formation energy or thermal conductivity was compared.", "properties": {"Young's modulus": {"bar": "missed, with an error in a change of 31%, against a bar of 22% and 143% for predicting no change", "least_change_taken_as_resolved": "37%"}, "dielectric constant κ": {"bar": "missed, with an error in a change of 23%, against a bar of 15% and 40% for predicting no change", "least_change_taken_as_resolved": "27%"}, "mean bond length": {"bar": "missed, with an error in a change of 2.7% among films, against a bar of 2% and 22% for predicting no change", "least_change_taken_as_resolved": "4%"}, "mean coordination number": {"bar": "missed, with an error in a change of 13% (15% among films), against a bar of 10% and 69% for predicting no change", "least_change_taken_as_resolved": "17%"}}, "failed": {"refractive index": "an error in a change of 76%, against a bar of 3.5% and 18% for predicting no change"}}, "atoms_in_the_cell": {"C": 40, "H": 8, "Si": 57}, "density_g_per_cm3": 2.327, "youngs_modulus_gpa": 154.575, "mean_coordination": 3.928, "mean_bond_length_angstrom": 2.004, "formation_energy_ev_per_atom": 0.243, "pressure_gpa": -4.722, "bulk_modulus_gpa": 81.757, "shear_modulus_gpa": 65.228, "failures": [], "structure_from_the_learned_potential": {"cubic_cell_side_angstrom": 11.424, "positions_angstrom": {"C": [[8.531, 1.241, 9.304], [9.229, 8.387, 0.93], [7.414, 8.092, 3.258], [5.693, 1.684, 2.887], [7.253, 8.186, 9.004], [10.084, 11.315, 0.297], [3.394, 7.523, 7.577], [0.995, 1.44, 3.454], [7.712, 1.673, 4.741], [3.988, 3.815, 7.18], [3.089, 3.065, 4.198], [10.025, 9.698, 9.592], [4.414, 7.141, 10.685], [1.785, 9.722, 9.391], [5.432, 2.788, 9.86], [6.3, 11.214, 7.761], [4.948, 1.451, 5.74], [8.244, 6.111, 6.822], [7.082, 10.925, 10.667], [4.804, 6.325, 2.441], [3.602, 10.532, 7.084], [5.805, 5.752, 8.711], [6.82, 6.636, 0.484], [0.221, 10.058, 6.899], [9.447, 0.859, 6.851], [5.991, 10.37, 4.565], [6.086, 7.509, 5.919], [3.512, 8.582, 4.236], [5.25, 9.239, 1.482], [7.135, 3.091, 7.279], [4.653, 9.703, 9.59], [7.814, 10.95, 2.254], [3.65, 0.019, 3.043], [1.917, 1.473, 6.623], [9.85, 3.694, 5.834], [1.706, 0.203, 0.649], [0.244, 0.897, 9.251], [5.85, 4.427, 4.92], [3.251, 6.064, 5.179], [8.696, 9.229, 5.899]], "H": [[9.643, 6.977, 9.718], [10.525, 11.102, 4.5], [10.324, 3.108, 8.353], [2.055, 6.713, 2.654], [9.492, 5.643, 0.236], [11.423, 2.308, 0.206], [9.808, 9.449, 3.361], [0.546, 9.263, 0.274]], "Si": [[10.322, 9.45, 0.039], [8.659, 6.652, 0.927], [4.008, 4.394, 5.329], [6.945, 0.432, 3.672], [3.992, 6.365, 8.984], [8.536, 4.312, 6.837], [6.993, 5.919, 5.306], [8.105, 6.303, 3.288], [6.452, 2.676, 5.535], [1.976, 6.457, 6.597], [7.098, 8.887, 4.967], [6.345, 3.089, 1.898], [3.233, 9.19, 8.396], [4.858, 3.54, 0.102], [6.116, 7.675, 1.976], [3.698, 2.011, 6.934], [7.129, 1.623, 10.492], [4.18, 8.926, 11.28], [0.152, 0.891, 11.195], [0.032, 4.379, 5.479], [9.901, 10.569, 6.218], [8.901, 11.124, 10.257], [1.805, 9.497, 4.361], [0.224, 10.367, 8.758], [6.043, 5.029, 3.122], [9.48, 7.695, 6.626], [5.673, 3.899, 8.298], [7.691, 1.127, 7.66], [6.764, 6.971, 7.622], [0.381, 8.26, 6.053], [4.966, 5.864, 0.589], [9.396, 1.978, 5.31], [4.229, 1.584, 4.01], [1.952, 2.956, 2.564], [8.662, 9.23, 2.455], [4.578, 9.851, 3.347], [1.494, 2.423, 5.023], [3.291, 6.848, 3.468], [6.454, 10.645, 0.962], [4.206, 7.579, 5.828], [9.19, 8.164, 8.93], [6.465, 9.898, 9.196], [10.611, 1.037, 3.595], [1.602, 2.021, 8.456], [6.311, 6.991, 10.172], [3.802, 1.765, 9.609], [5.266, 11.075, 6.168], [8.296, 2.745, 0.758], [10.116, 1.642, 8.471], [1.907, 10.964, 6.293], [2.484, 4.544, 8.129], [3.006, 1.717, 0.497], [4.752, 0.713, 1.624], [1.845, 11.378, 2.637], [2.052, 9.968, 11.142], [9.172, 0.707, 1.7], [4.514, 11.303, 8.597]]}}, "structure_relaxed_by_dft": {"cubic_cell_side_angstrom": 11.424, "positions_angstrom": {"C": [[8.519, 1.247, 9.29], [9.232, 8.416, 0.94], [7.425, 8.087, 3.277], [5.725, 1.688, 2.957], [7.261, 8.197, 9.0], [10.072, 11.34, 0.271], [3.384, 7.501, 7.571], [0.992, 1.513, 3.411], [7.698, 1.592, 4.821], [3.986, 3.829, 7.198], [3.1, 3.09, 4.191], [10.012, 9.695, 9.589], [4.445, 7.148, 10.695], [1.778, 9.726, 9.386], [5.452, 2.768, 9.852], [6.284, 11.211, 7.757], [4.929, 1.446, 5.79], [8.243, 6.101, 6.805], [7.058, 10.972, 10.664], [4.825, 6.325, 2.441], [3.583, 10.524, 7.074], [5.822, 5.759, 8.72], [6.843, 6.659, 0.488], [0.197, 10.077, 6.891], [9.439, 0.846, 6.852], [5.978, 10.356, 4.576], [6.073, 7.508, 5.916], [3.5, 8.576, 4.232], [5.244, 9.261, 1.501], [7.144, 3.084, 7.294], [4.645, 9.696, 9.584], [7.824, 10.959, 2.266], [3.658, 0.026, 3.071], [1.891, 1.489, 6.602], [9.818, 3.675, 5.777], [1.709, 0.227, 0.641], [0.248, 0.91, 9.248], [5.867, 4.425, 4.92], [3.248, 6.053, 5.163], [8.669, 9.23, 5.944]], "H": [[9.628, 6.961, 9.758], [10.648, 11.07, 4.14], [10.348, 3.112, 8.316], [2.07, 6.686, 2.614], [9.54, 5.652, 0.303], [11.38, 2.328, 0.205], [9.813, 9.423, 3.397], [0.567, 9.262, 0.292]], "Si": [[10.321, 9.478, 0.037], [8.68, 6.68, 0.928], [4.029, 4.406, 5.349], [6.941, 0.372, 3.706], [4.004, 6.369, 8.99], [8.536, 4.295, 6.836], [6.978, 5.934, 5.31], [8.16, 6.316, 3.303], [6.442, 2.654, 5.577], [1.957, 6.443, 6.59], [7.087, 8.885, 4.992], [6.326, 3.075, 1.898], [3.224, 9.176, 8.388], [4.805, 3.551, 0.079], [6.121, 7.707, 1.98], [3.666, 2.014, 6.978], [7.088, 1.622, 10.435], [4.182, 8.936, 11.291], [0.145, 0.907, 11.187], [0.01, 4.412, 5.492], [9.84, 10.537, 6.354], [8.889, 11.129, 10.239], [1.805, 9.514, 4.377], [0.219, 10.376, 8.762], [6.039, 5.022, 3.122], [9.492, 7.67, 6.625], [5.691, 3.904, 8.299], [7.68, 1.122, 7.639], [6.758, 6.983, 7.62], [0.377, 8.26, 6.046], [5.003, 5.868, 0.585], [9.421, 1.941, 5.287], [4.258, 1.558, 4.067], [2.19, 2.684, 2.584], [8.663, 9.246, 2.477], [4.583, 9.844, 3.359], [1.454, 2.465, 5.032], [3.295, 6.837, 3.459], [6.438, 10.669, 0.974], [4.195, 7.571, 5.832], [9.194, 8.135, 8.935], [6.457, 9.905, 9.186], [10.611, 1.045, 3.521], [1.567, 2.071, 8.437], [6.325, 7.004, 10.171], [3.808, 1.775, 9.562], [5.247, 11.052, 6.176], [8.231, 2.723, 0.732], [10.107, 1.645, 8.468], [1.878, 10.989, 6.315], [2.479, 4.572, 8.156], [3.035, 1.748, 0.475], [4.742, 0.752, 1.653], [1.841, 11.351, 2.624], [2.057, 9.985, 11.137], [9.156, 0.742, 1.667], [4.502, 11.295, 8.595]]}}, "run_times": ["melt and quenches on learned NEPs in LAMMPS, and an anneal on PET-MAD-S 1.6, 6 runs (104 to 109 atoms): 2,993 to 4,641 s each on 4 vCPUs (AMD EPYC, Intel Xeon).", "r²SCAN+rVV10 relaxation in VASP, 6 runs (104 to 109 atoms): 336 to 1,426 s each on 16 vCPUs (AMD EPYC, Intel Xeon).", "r²SCAN response to a field in VASP, with no result, 3 runs: 76 to 4,784 s each on 16 vCPUs (AMD EPYC).", "r²SCAN+rVV10 elastic constants in VASP, 6 runs (104 to 109 atoms): 718 to 1,464 s each on 16 vCPUs (AMD EPYC, Intel Xeon).", "HSE06 levels in VASP, 4 runs (105 to 109 atoms): 81 to 413 s each on 16 vCPUs (AMD EPYC).", "r²SCAN optical spectrum in VASP, 4 runs (105 to 109 atoms): 469 to 520 s each on 16 vCPUs (AMD EPYC).", "r²SCAN response to a field in VASP (109 atoms): 1,532 s on 16 vCPUs (AMD EPYC).", "r²SCAN+rVV10 force constants in VASP (109 atoms): 714 s on 16 vCPUs (AMD EPYC)."]}